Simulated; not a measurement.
{"formula": "YScMg", "space_group": "P4/nmm", "property": "plasma frequency and Fermi velocity", "method": {"name": "r²SCAN", "program": "The DFT code and BoltzTraP2 26.3.1", "known_error": "In our tests on 28 metals, its plasma frequencies missed the measured ones by 13% in the median and were mostly too high, most of all in the magnets Fe and FeSn, at 1.7 and 2.6 times the measured."}, "notes": ["BoltzTraP2 interpolated the bands from 1200 irreducible k-points. The sums over the Fermi surface are at 300 K, without spin–orbit coupling. The plasma frequency is Drude's, unscreened. All electrons are taken to have one mean free path λ, which isn't calculated. Correlations that make electrons heavier are left out.", "These are the figures of the magnetic order that is given, and can change much with that order.", "The remaining notes are on the crystal's structure and ground state.", "r²SCAN can give a metal moments that are too large, or that the real one lacks, and can choose the wrong order."], "caution": "The crystal's structure or ground state is in some doubt; see the notes after the results.", "values": {"plasma_frequency_eV": 2.46, "rms_fermi_velocity_1e5_m_per_s": 3.03, "resistivity_times_mean_free_path_1e-16_ohm_m2": 29.9, "lowest_plasma_frequency_eV": 0.87, "highest_plasma_frequency_eV": 2.95, "resistivity_times_mean_free_path_along_best_axis_1e-16_ohm_m2": 21.2, "resistivity_times_mean_free_path_along_worst_axis_1e-16_ohm_m2": 157}, "structure": {"origin_choice": 2, "cell": {"a": 3.439, "c": 13.805}, "sites": [["Y", "2c", 0.25, 0.25, 0.2431], ["Sc", "2c", 0.25, 0.25, 0.5811], ["Mg", "2c", 0.25, 0.25, 0.9298]], "relaxed_in": "r²SCAN", "starting_structure": "a calculated one from the Alexandria database"}, "ground_state": {"method": "r²SCAN", "program": "dft", "energy_above_hull_meV_per_atom": 71, "magnetic_order": "antiferromagnetic", "kind_of_order_is_decided_in_this_method": false}, "notes_on_the_results": {"notes": ["The plasma frequency is 2.95 eV in the ab plane and 0.87 along c, with a root mean square of 2.46. On their own k-mesh, these sums have 0.69 states per eV and atom at the Fermi level.", "The resistivity times λ is 21.2 × 10⁻¹⁶ Ω m² in the ab plane and 157 along c, with a harmonic mean of 29.9.", "The remaining notes are on the crystal's structure and ground state.", "The magnetic order is undecided, since the lowest states are too close to rank with confidence."]}, "run_times": {"this_property": ["r²SCAN single point with band energies, 10 runs (12 atoms, 288 k-points, spin-polarised): from 25 s (bands at 42 k-points) to 1.8 min (bands at 320 k-points) on 16 vCPUs (Intel Xeon), summing to 11 min.", "BoltzTraP2, band interpolation and Boltzmann transport, 5 runs (12 atoms, 24 bands): from 5 s (42 irreducible k-points) to 25 s (1,200 irreducible k-points) on 4 vCPUs (AMD EPYC), summing to 55 s.", "Together these used 3.1 vCPU-hours."]}}